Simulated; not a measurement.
{"formula": "BaCa2Ag2", "space_group": "Cmc2_1", "property": "plasma frequency and Fermi velocity", "method": {"name": "r²SCAN", "program": "The DFT code and BoltzTraP2 26.3.1", "known_error": "In our tests on 28 metals, its plasma frequencies missed the measured ones by 13% in the median and were mostly too high, most of all in the magnets Fe and FeSn, at 1.7 and 2.6 times the measured."}, "notes": ["BoltzTraP2 interpolated the bands from 285 irreducible k-points. The sums over the Fermi surface are at 300 K, without spin–orbit coupling. The plasma frequency is Drude's, unscreened. All electrons are taken to have one mean free path λ, which isn't calculated. Correlations that make electrons heavier are left out."], "values": {"plasma_frequency_eV": 2.53, "rms_fermi_velocity_1e5_m_per_s": 3.33, "resistivity_times_mean_free_path_1e-16_ohm_m2": 28.1, "lowest_plasma_frequency_eV": 2.27, "highest_plasma_frequency_eV": 2.66, "resistivity_times_mean_free_path_along_best_axis_1e-16_ohm_m2": 25.3, "resistivity_times_mean_free_path_along_worst_axis_1e-16_ohm_m2": 32.0}, "structure": {"cell": {"a": 4.518, "b": 15.14, "c": 9.869}, "sites": [["Ba", "4a", 0, 0.0911, 0], ["Ca", "4a", 0, 0.187, 0.3764], ["Ca", "4a", 0, 0.3852, 0.1467], ["Ag", "4a", 0, 0.2611, 0.6769], ["Ag", "4a", 0, 0.4403, 0.814]], "relaxed_in": "r²SCAN", "starting_structure": "a calculated one from the Alexandria database"}, "ground_state": {"method": "r²SCAN", "program": "dft", "energy_above_hull_meV_per_atom": 56, "magnetic_order": "none"}, "notes_on_the_results": {"notes": ["The plasma frequency is 2.66 eV along c, 2.64 along b and 2.27 along a, with a root mean square of 2.53. On their own k-mesh, these sums have 0.75 states per eV and atom at the Fermi level.", "The resistivity times λ is 25.3 × 10⁻¹⁶ Ω m² along c, 27.7 along b and 32.0 along a, with a harmonic mean of 28.1."]}, "run_times": {"this_property": ["r²SCAN single point with band energies, 5 runs (10 atoms, 144 k-points): from 16 s (bands at 52 k-points) to 40 s (bands at 320 k-points) on 16 vCPUs (AMD EPYC), summing to 2.4 min.", "BoltzTraP2, band interpolation and Boltzmann transport, 3 runs (10 atoms, 7 bands): from 2 s (120 irreducible k-points) to 3 s (285 irreducible k-points) on 4 vCPUs (Intel Xeon), summing to 8 s.", "Together these used 39 vCPU-minutes."]}}